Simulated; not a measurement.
{"formula": "Tb4FeGa12", "space_group": "Im-3m", "property": "optical response and colour of a metal", "method": {"name": "r²SCAN", "program": "our DFT code", "known_error": "In our tests on 21 metals, its reflectance near 633 nm missed the measured one by 4 percentage points in the median, but by 19 to 28 in copper, TiN and AuAl₂, and in an earlier test by 38 in VN."}, "notes": ["The spectrum is that of independent particles, without local fields or spin–orbit coupling. The free electrons' damping isn't calculated, but taken as 0.1 eV. The transitions between bands are smeared by 0.1 eV, and their lifetimes, which would smooth peaks and dips, are left out.", "A reflectance is a flat surface's at normal incidence, and the colour is that of its mirror reflection in daylight. They and ε are means over polarisations. The film is free-standing and has that mean ε, and the sunlight is AM1.5G. The sphere is far smaller than the wavelength, and a value for a range is a mean over photon energy.", "These are the figures of the magnetic order that is given, and can change much with that order. The plasma energy and colour can be far off if the moments are false. The 4f electrons of Tb are held in the core, so every transition from or to them is missing.", "The lowest plasmon is taken as the first energy at which ε₁ rises through zero with an ε₂ under 2, or under 5 if that zero is sharp. The strongest peak of energy loss can lie far higher. Over 8 eV ε₁ often grazes zero, so the plasmon can be many eV wide, and another zero could have counted. Its energy hasn't been tested against measurement.", "The remaining notes are on the crystal's structure and ground state.", "Tb is calculated as trivalent, with its 4f electrons held in the core, so their moment and levels are left out. Its PAW file is pslibrary's, regenerated with an added f projector that was set by agreement with VASP.", "r²SCAN puts the magnetic metals Cr, Fe and Co too low in energy beside many of their compounds, so one that has been made can seem unstable, most of all where that element is among its competing phases.", "r²SCAN can give a metal moments that are too large, or that the real one lacks, and can choose the wrong order."], "structure": {"cell": {"a": 8.552}, "sites": [["Tb", "8c", 0.25, 0.25, 0.25], ["Fe", "2a", 0, 0, 0], ["Ga", "12d", 0.25, 0, 0.5], ["Ga", "12e", 0.2897, 0, 0]], "relaxed_in": "r²SCAN", "starting_structure": "a measured one from the Crystallography Open Database"}, "values": {"unscreened_plasma_energy_of_free_electrons_eV": 4.08, "lowest_plasmon_eV": 14.46, "interband_onset_eV": null, "reflectance_percent": {"450 nm": 64, "550 nm": 62, "633 nm": 61, "650 nm": 61}, "permittivity_at_633_nm": {"ε1": -3.9, "ε2": 27}, "interband_ε2": {"0.5 eV": 102, "0.75 eV": 54, "1 eV": 50, "1.25 eV": 42, "1.5 eV": 35, "2 eV": 27, "3 eV": 17, "5 eV": 7.5}, "plasmonic_quality_−ε1/ε2_at_633_nm": 0.14, "colour_CIELAB": {"L*": 83, "a*": 0, "b*": -1, "C*": 1}, "sunlight_absorbed_by_an_opaque_piece_percent": 34, "daylight_through_a_10_nm_film_percent": 16, "absorption_of_a_small_sphere_in_water_um2_per_um3": {"400 to 700 nm": 11, "700 to 1350 nm": 3.8}, "mean_interband_ε2_from_800_to_2500_nm": 52}, "ground_state": {"method": "r²SCAN", "program": "our DFT code", "energy_above_hull_meV_per_atom": 9, "magnetic_order_without_4f_moments": "ferromagnetic"}, "notes_on_the_results": {"notes": ["With the transitions between bands, the lowest plasmon lies at 14.46 eV, where the mean ε₁ rises through zero and ε₂, with the free electrons' part, is 0.17.", "The mean ε₂ of the transitions between bands is already over 1 at 0.3 eV, the lowest energy that is looked at, so no onset is given. A clear window, in which it stays under 1 just above the plasmon, is looked for only where the plasmon lies under 5 eV.", "The absorption of a small sphere of it in water has no strong, clear peak between 0.5 and 5 eV, but rises to 70 μm² per μm³ by 5 eV. The sphere's plasmon needs ε₁ near −3.5 and a small ε₂."]}, "run_times": {"this_property": ["Our DFT code, r²SCAN single point with independent-particle optics (17 atoms, 256 k-points, 116 empty bands, k·p interpolation between the k-points, spin-polarised): 17 min on 16 vCPUs (AMD EPYC)."]}}